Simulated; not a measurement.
{"formula": "Ag2CdSnSe3S", "space_group": "Cm", "property": "Seebeck coefficient against doping and temperature", "of": {"carriers": "electrons"}, "method": {"name": "Boltzmann equation at a constant relaxation time, on r²SCAN's bands with spin–orbit coupling and without rVV10", "program": "The DFT code and BoltzTraP2 26.3.1", "known_error": "In our tests on 18 doped crystals with gaps under 1 eV in r²SCAN, it missed 76 measured coefficients by 24 μV/K in the median, and nine in ten by under 100."}, "notes": ["BoltzTraP2 interpolated the bands from 299 k-points that symmetry leaves distinct, and misses further points near the edges by about 2 meV.", "The undoped values hang on the gap, and the coefficient above all on the assumption that electrons and holes have the same relaxation time. At 300 K they hold only for a perfect crystal, since a real one's defects can outnumber so few carriers.", "Each mass is that of one parabolic band with as many electrons and the same conductivity or Seebeck coefficient. Those are of the electrons alone, and count the undoped crystal's own among them.", "The values without an axis are for grains of all orientations side by side. In so low a symmetry the axes are the conductivity's principal ones, which are found anew at each doping and temperature.", "While one sign of carrier conducts, the coefficient depends on how the relaxation time changes with energy, and not on its length. The second set of values has scattering in proportion to the density of states, which in doped crystals missed measurements by more, nearly always falling short, and sometimes had the wrong sign.", "Doping only moves the Fermi level in the static crystal's bands, which is crude at 10²¹ per cm³. Phonon drag and polarons are left out, and whether the crystal can be so doped or so heated isn't calculated.", "The remaining notes are on the crystal's structure and ground state.", "r²SCAN+rVV10 puts Cu's and Ag's filled d levels too high, so such a compound's gap is typically 0.6 to 1.1 eV too narrow, and can close."], "caution": "Some of these results are doubtful; see the notes after them.", "values": {"net_doping_per_cm3": [1e+18, 1e+19, 1e+20, 1e+21], "seebeck_coefficient_microvolt_per_K": {"300 K": [-170, -60, null, null], "600 K": [-192, -116, null, null], "900 K": [-122, -141, -72, null]}, "seebeck_coefficient_with_scattering_by_density_of_states_microvolt_per_K": {"300 K": [-110, -15, null, null], "600 K": [-157, -45, null, null], "900 K": [-118, -73, 3, null]}, "seebeck_coefficient_by_axis_microvolt_per_K": {"best conducting": {"300 K": [-166, -57, null, null], "600 K": [-165, -111, null, null], "900 K": [-83, -127, -73, null]}, "second": {"300 K": [-171, -60, null, null], "600 K": [-213, -116, null, null], "900 K": [-151, -147, -69, null]}, "third": {"300 K": [-175, -63, null, null], "600 K": [-203, -121, null, null], "900 K": [-141, -150, -74, null]}}, "conductivity_over_relaxation_time_1e18_per_ohm_m_s": {"300 K": [0.32, 2.2, null, null], "600 K": [0.41, 2.0, null, null], "900 K": [1.2, 2.1, 10, null]}, "conductivity_over_relaxation_time_by_axis_1e18_per_ohm_m_s": {"best conducting": {"300 K": [0.36, 2.4, null, null], "600 K": [0.47, 2.2, null, null], "900 K": [1.3, 2.2, 11, null]}, "second": {"300 K": [0.33, 2.3, null, null], "600 K": [0.42, 2.1, null, null], "900 K": [1.2, 2.2, 10, null]}, "third": {"300 K": [0.26, 1.9, null, null], "600 K": [0.35, 1.8, null, null], "900 K": [1.0, 1.9, 10, null]}}, "undoped_seebeck_coefficient_microvolt_per_K": {"300 K": -321, "600 K": -165, "900 K": -113}, "undoped_seebeck_coefficient_with_scattering_by_density_of_states_microvolt_per_K": {"300 K": -410, "600 K": -192, "900 K": -124}, "undoped_seebeck_coefficient_by_axis_microvolt_per_K": {"best conducting": {"300 K": -216, "600 K": -112, "900 K": -69}, "second": {"300 K": -439, "600 K": -216, "900 K": -146}, "third": {"300 K": -349, "600 K": -181, "900 K": -134}}, "undoped_conductivity_over_relaxation_time_1e18_per_ohm_m_s": {"300 K": 0.0085, "600 K": 0.28, "900 K": 1.1}, "undoped_conductivity_over_relaxation_time_by_axis_1e18_per_ohm_m_s": {"best conducting": {"300 K": 0.011, "600 K": 0.33, "900 K": 1.3}, "second": {"300 K": 0.008, "600 K": 0.28, "900 K": 1.1}, "third": {"300 K": 0.0066, "600 K": 0.24, "900 K": 0.97}}, "undoped_carriers_of_each_sign_per_cm3": {"300 K": 2.2e+16, "600 K": 9.6e+17, "900 K": 5e+18}, "fermi_level_above_the_conduction_band_bottom_eV": {"300 K": [0.03, 0.18, null, null], "600 K": [0.01, 0.15, null, null], "900 K": [0.05, 0.13, 0.48, null]}, "conductivity_mass_in_electron_masses": {"300 K": [0.089, 0.13, null, null], "600 K": [0.11, 0.14, null, null], "900 K": [0.14, 0.16, 0.27, null]}, "seebeck_mass_in_electron_masses": {"300 K": [0.074, 0.094, null, null], "600 K": [0.086, 0.1, null, null], "900 K": [0.1, 0.11, 0.18, null]}, "highest_power_factor_over_relaxation_time_1e10_W_per_m_K2_s": {"300 K": 0.95, "600 K": 2.7, "900 K": 5.5}, "doping_at_that_power_factor_per_cm3": {"300 K": 2e+18, "600 K": 1e+19, "900 K": 1e+20}, "seebeck_coefficient_at_that_power_factor_microvolt_per_K": {"300 K": -131, "600 K": -116, "900 K": -71}, "with_a_coefficient_of_at_least_100_microvolt_per_K": {"highest_power_factor_over_relaxation_time_1e10_W_per_m_K2_s": {"900 K": 5.3}, "doping_at_that_power_factor_per_cm3": {"900 K": 4e+19}, "seebeck_coefficient_at_that_power_factor_microvolt_per_K": {"900 K": -101}}, "gap_of_these_bands_eV": 0.25}, "structure": {"cell": {"a": 8.29, "b": 8.4, "c": 7.368, "beta": 123.9}, "sites": [["Ag", "4b", 0, 0.2329, 0], ["Cd", "2a", 0.4971, 0, 0.4806], ["Sn", "2a", 1.0028, 0, 0.4867], ["Se", "2a", 0.6324, 0, 0.2278], ["Se", "4b", 0.1202, 0.2434, 0.7351], ["S", "2a", 0.1245, 0, 0.253]], "relaxed_in": "r²SCAN+rVV10", "starting_structure": "a calculated one from the Open Quantum Materials Database"}, "ground_state": {"method": "r²SCAN+rVV10", "program": "dft", "energy_above_hull_meV_per_atom": 18, "magnetic_order": "none"}, "notes_on_the_results": {"notes": ["The undoped crystal's own electrons and holes change the coefficient by 10 μV/K or more up to 10¹⁸ per cm³ at 600 K and up to 10¹⁹ at 900 K, and the second set's often at heavier doping and lower temperature too. Those values hang on the gap, and on giving electrons and holes the same relaxation time. r²SCAN usually makes a gap too narrow. HSE06 gives these bands a gap of 0.81 eV.", "The bands have a gap of 0.25 eV, against a gap of 0.28 eV without spin–orbit coupling.", "Within 0.3 eV of their bottom, the conduction bands have minima at Γ (one valley).", "A null Seebeck coefficient at one doping is where the Fermi level would lie over 0.5 eV beyond the gap, which wasn't calculated.", "The highest power factor is sought among the dopings of 10¹⁷ to 10²¹ per cm³ that give the coefficient the carriers' own sign, and leave the Fermi level within 0.5 eV of the gap. At 900 K it is still rising at one of those limits. At 900 K its coefficient is under 100 μV/K in size, so the carriers' own conduction of heat would leave a poor thermoelectric."]}, "run_times": {"this_property": ["r²SCAN single point, 2 runs (8 atoms): 12 s (45 k-points) and 30 s (180 k-points) on 4 vCPUs (AMD EPYC).", "r²SCAN single point with band energies (8 atoms, 120 k-points, bands at 172 k-points): 19 s on 16 vCPUs (AMD EPYC).", "r²SCAN single point with band energies (8 atoms, 120 k-points, bands at 5 k-points): 21 s on 4 vCPUs (AMD EPYC).", "r²SCAN+SOC single point with band energies, 4 runs (8 atoms, 100 k-points): from 30 s (bands at 57 k-points) to 57 s (bands at 150 k-points) on 16 vCPUs (AMD EPYC), summing to 2.7 min.", "BoltzTraP2, band interpolation and Boltzmann transport (8 atoms, 10 bands, 299 irreducible k-points): 19 s on 4 vCPUs (AMD EPYC).", "BoltzTraP2, band interpolation and search for valleys (8 atoms, 10 bands, 299 irreducible k-points): 19 s on 4 vCPUs (AMD EPYC).", "Together these used 54 vCPU-minutes."]}}